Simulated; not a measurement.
{"material": "amorphous Al₀.₉Tm₀.₁O₁.₅ on GaN", "family": "amorphous insulators on GaN and silicon carbide", "design": {"channel": "GaN", "host": "Al", "guest": "Tm", "share": 0.1, "nitrogen": 0}, "what": "one periodic stack of amorphous Al₀.₉Tm₀.₁O₁.₅ and GaN(0001), with two interfaces", "formula": "Al45Ga120Tm5H18N120O84", "method": "Quenched from the melt with the learned potential PET-MAD, and partly relaxed in r²SCAN (our DFT code) with the channel's inner planes held. The barriers use this stack's line-up, HSE06 edges for the channel, and dielectric-dependent PBE0 edges for the vibrating glass. The channel is two mirrored halves, whose backs are capped with hydrogen and face each other across a gap.", "check_against_measurements": {"summary": "Barriers for holes were compared with 18 photoemission values from three groups, mostly of simple oxides on GaN. A change of insulator within one group's values was 0.63 eV off, against 1.03 eV for predicting no change, but among the metal oxides alone it was hardly better than predicting no change. Barriers for electrons failed the same check (1.6 eV off, no better than no change), and oxynitrides, the interface's own dipole and the other properties are unchecked.", "properties": {"barrier for holes": {"bar": "missed, with an error in a change of 0.63 eV, where 0.5 was allowed and predicting no change gives 1.03", "least_change_taken_as_resolved": "0.65 eV"}}, "failed": {"barrier for electrons": "an error in a change of 1.63 eV, against a bar of 0.50 and 1.60 for predicting no change"}}, "known_limit": "Against 12 measured cases on GaN and SiC, ten of this method's conduction edges were within about 0.8 eV, as often high as low. MgO's was about 3 eV too low, and that of an oxide of Al and Ti 1.5 eV too high. So a change in the barrier for electrons between insulators was no better than predicting none. Where our DFT code holds a lanthanide's 4f shell in the core, it uses pslibrary's PAW files with an added f projector. That projector was set by agreement with VASP, so a repeat in VASP isn't wholly independent.", "caveats": ["The learned potential treated Tm as Lu. DFT has Tm with its 4f shell in the core, so the edges leave out any 4f levels.", "By our own rule, a cell is partly crystallised if its cations' strongest Bragg peak is over half a perfect crystal's. Glassy ones have 0.15 to 0.4 of it, and some lie between.", "The hybrid's gaps of these glasses can miss those of real films by about 2 eV either way. Silica's is 9.9 eV against a measured 8.9 (Afanas'ev and Stesmans, 2000), and MgO's barriers on GaN are 2.3 eV for holes and 0.1 for electrons, against a measured 1.2 and 2.8 (Supardan and colleagues, 2019)."], "against_photoemission": "This very pair wasn't compared. In the check's Al₂O₃ on GaN, the insulator's conduction edge over the channel's valence edge is 0.13 eV above the median of 3 series of measurements (whose values span 0.8 eV), and the barrier for holes is within 0.1 eV of the median of 2 series of measurements (whose values span 0.8 eV). This design may miss by another amount.", "quench_ps": 13.8, "partly_crystallised": false, "strongest_bragg_peak_of_the_cations": 0.21, "barriers_ev": {"electrons": 2.859, "holes": 0.96}, "r2scan_gap_at_one_k_point_ev": 1.709, "largest_force_left_ev_angstrom": 0.132, "structure_from_learned_potential": {"lattice_angstrom": [[9.567, 5.524, 0.0], [-9.567, 5.524, 0.0], [0.0, 0.0, 45.876]], "sites_fractional": [["Ga", 0.9919, 0.4967, 0.6128], ["Ga", 0.1623, 0.8408, 0.6131], ["Ga", 0.0, 0.0039, 0.6119], ["Ga", 0.1646, 0.333, 0.6128], ["Ga", 0.3274, 0.664, 0.6143], ["Ga", 0.3342, 0.1699, 0.6108], ["Ga", 0.5028, 0.5097, 0.6098], ["Ga", 0.6652, 0.8345, 0.6085], ["Ga", 0.5017, 0.0042, 0.6107], ["Ga", 0.667, 0.3387, 0.6088], ["Ga", 0.8335, 0.6723, 0.6119], ["Ga", 0.8331, 0.1678, 0.6105], ["N", 0.161, 0.6691, 0.6005], ["N", 0.3329, 0.0012, 0.5979], ["N", 0.1671, 0.1682, 0.5981], ["N", 0.3319, 0.5018, 0.5979], ["N", 0.4938, 0.8324, 0.5986], ["N", 0.4989, 0.3384, 0.597], ["N", 0.6691, 0.6701, 0.5959], ["N", 0.8336, 0.0025, 0.5966], ["N", 0.6669, 0.1706, 0.5971], ["N", 0.8346, 0.5064, 0.5975], ["N", 0.9984, 0.8369, 0.5975], ["N", 0.9975, 0.3353, 0.5974], ["Ga", 0.1659, 0.6672, 0.5563], ["Ga", 0.3328, 0.9997, 0.5551], ["Ga", 0.1665, 0.167, 0.5553], ["Ga", 0.3327, 0.5002, 0.5553], ["Ga", 0.4981, 0.8324, 0.5552], ["Ga", 0.4994, 0.3339, 0.5545], ["Ga", 0.6675, 0.6667, 0.5541], ["Ga", 0.8342, 0.0006, 0.5545], ["Ga", 0.667, 0.1669, 0.5545], ["Ga", 0.8347, 0.5017, 0.5548], ["Ga", 0.9999, 0.8338, 0.5551], ["Ga", 0.9999, 0.3338, 0.5551], ["N", 0.0, 0.5, 0.541], ["N", 0.1667, 0.8333, 0.541], ["N", 0.0, 0.0, 0.541], ["N", 0.1667, 0.3333, 0.541], ["N", 0.3333, 0.6667, 0.541], ["N", 0.3333, 0.1667, 0.541], ["N", 0.5, 0.5, 0.541], ["N", 0.6667, 0.8333, 0.541], ["N", 0.5, 0.0, 0.541], ["N", 0.6667, 0.3333, 0.541], ["N", 0.8333, 0.6667, 0.541], ["N", 0.8333, 0.1667, 0.541], ["Ga", 0.0, 0.5, 0.4984], ["Ga", 0.1667, 0.8333, 0.4984], ["Ga", 0.0, 0.0, 0.4984], ["Ga", 0.1667, 0.3333, 0.4984], ["Ga", 0.3333, 0.6667, 0.4984], ["Ga", 0.3333, 0.1667, 0.4984], ["Ga", 0.5, 0.5, 0.4984], ["Ga", 0.6667, 0.8333, 0.4984], ["Ga", 0.5, 0.0, 0.4984], ["Ga", 0.6667, 0.3333, 0.4984], ["Ga", 0.8333, 0.6667, 0.4984], ["Ga", 0.8333, 0.1667, 0.4984], ["N", 0.1667, 0.6667, 0.4844], ["N", 0.3333, 1.0, 0.4844], ["N", 0.1667, 0.1667, 0.4844], ["N", 0.3333, 0.5, 0.4844], ["N", 0.5, 0.8333, 0.4844], ["N", 0.5, 0.3333, 0.4844], ["N", 0.6667, 0.6667, 0.4844], ["N", 0.8333, 1.0, 0.4844], ["N", 0.6667, 0.1667, 0.4844], ["N", 0.8333, 0.5, 0.4844], ["N", 0.0, 0.8333, 0.4844], ["N", 1.0, 0.3333, 0.4844], ["Ga", 0.1667, 0.6667, 0.4418], ["Ga", 0.3333, 1.0, 0.4418], ["Ga", 0.1667, 0.1667, 0.4418], ["Ga", 0.3333, 0.5, 0.4418], ["Ga", 0.5, 0.8333, 0.4418], ["Ga", 0.5, 0.3333, 0.4418], ["Ga", 0.6667, 0.6667, 0.4418], ["Ga", 0.8333, 1.0, 0.4418], ["Ga", 0.6667, 0.1667, 0.4418], ["Ga", 0.8333, 0.5, 0.4418], ["Ga", 0.0, 0.8333, 0.4418], ["Ga", 1.0, 0.3333, 0.4418], ["N", 0.0, 0.5, 0.4278], ["N", 0.1667, 0.8333, 0.4278], ["N", 0.0, 0.0, 0.4278], ["N", 0.1667, 0.3333, 0.4278], ["N", 0.3333, 0.6667, 0.4278], ["N", 0.3333, 0.1667, 0.4278], ["N", 0.5, 0.5, 0.4278], ["N", 0.6667, 0.8333, 0.4278], ["N", 0.5, 0.0, 0.4278], ["N", 0.6667, 0.3333, 0.4278], ["N", 0.8333, 0.6667, 0.4278], ["N", 0.8333, 0.1667, 0.4278], ["Ga", 0.0, 0.5, 0.3851], ["Ga", 0.1667, 0.8333, 0.3851], ["Ga", 0.0, 0.0, 0.3851], ["Ga", 0.1667, 0.3333, 0.3851], ["Ga", 0.3333, 0.6667, 0.3851], ["Ga", 0.3333, 0.1667, 0.3851], ["Ga", 0.5, 0.5, 0.3851], ["Ga", 0.6667, 0.8333, 0.3851], ["Ga", 0.5, 0.0, 0.3851], ["Ga", 0.6667, 0.3333, 0.3851], ["Ga", 0.8333, 0.6667, 0.3851], ["Ga", 0.8333, 0.1667, 0.3851], ["N", 0.1667, 0.6667, 0.3712], ["N", 0.3333, 1.0, 0.3712], ["N", 0.1667, 0.1667, 0.3712], ["N", 0.3333, 0.5, 0.3712], ["N", 0.5, 0.8333, 0.3712], ["N", 0.5, 0.3333, 0.3712], ["N", 0.6667, 0.6667, 0.3712], ["N", 0.8333, 1.0, 0.3712], ["N", 0.6667, 0.1667, 0.3712], ["N", 0.8333, 0.5, 0.3712], ["N", 0.0, 0.8333, 0.3712], ["N", 1.0, 0.3333, 0.3712], ["H", 0.3333, 1.0, 0.349], ["H", 0.1667, 0.1667, 0.349], ["H", 0.3333, 0.5, 0.349], ["H", 0.5, 0.8333, 0.349], ["H", 0.6667, 0.6667, 0.349], ["H", 0.6667, 0.1667, 0.349], ["H", 0.8333, 0.5, 0.349], ["H", 0.0, 0.8333, 0.349], ["H", 1.0, 0.3333, 0.349], ["Ga", 0.996, 0.4942, 0.9999], ["Ga", 0.1724, 0.8394, 0.9998], ["Ga", 0.003, 0.0029, 0.9989], ["Ga", 0.17, 0.3351, 0.0033], ["Ga", 0.3326, 0.6713, 0.9996], ["Ga", 0.3407, 0.1748, 0.0038], ["Ga", 0.5043, 0.5051, 0.0038], ["Ga", 0.6634, 0.8329, 0.0018], ["Ga", 0.5067, 0.0041, 0.9984], ["Ga", 0.6711, 0.3315, 0.9971], ["Ga", 0.833, 0.67, 0.9985], ["Ga", 0.8352, 0.1657, 0.0011], ["N", 0.1629, 0.667, 0.0129], ["N", 0.3396, 0.0047, 0.0138], ["N", 0.168, 0.1672, 0.015], ["N", 0.3356, 0.5065, 0.015], ["N", 0.4965, 0.8342, 0.0143], ["N", 0.5094, 0.3389, 0.0145], ["N", 0.669, 0.6707, 0.0156], ["N", 0.8359, 0.9981, 0.0136], ["N", 0.6694, 0.1675, 0.0145], ["N", 0.8336, 0.5019, 0.0124], ["N", 0.0039, 0.8366, 0.0125], ["N", 0.0014, 0.3316, 0.0152], ["Ga", 0.166, 0.6666, 0.0562], ["Ga", 0.3348, 0.9999, 0.0567], ["Ga", 0.166, 0.166, 0.0574], ["Ga", 0.3338, 0.5018, 0.0574], ["Ga", 0.4992, 0.8336, 0.0567], ["Ga", 0.5027, 0.3342, 0.0571], ["Ga", 0.6678, 0.6678, 0.0574], ["Ga", 0.8341, 0.9999, 0.0566], ["Ga", 0.6665, 0.1668, 0.0564], ["Ga", 0.8327, 0.4999, 0.0557], ["Ga", 0.0004, 0.8336, 0.0559], ["Ga", 0.9995, 0.333, 0.0573], ["N", 0.0, 0.5, 0.0706], ["N", 0.1667, 0.8333, 0.0706], ["N", 0.0, 0.0, 0.0706], ["N", 0.1667, 0.3333, 0.0706], ["N", 0.3333, 0.6667, 0.0706], ["N", 0.3333, 0.1667, 0.0706], ["N", 0.5, 0.5, 0.0706], ["N", 0.6667, 0.8333, 0.0706], ["N", 0.5, 0.0, 0.0706], ["N", 0.6667, 0.3333, 0.0706], ["N", 0.8333, 0.6667, 0.0706], ["N", 0.8333, 0.1667, 0.0706], ["Ga", 0.0, 0.5, 0.1132], ["Ga", 0.1667, 0.8333, 0.1132], ["Ga", 0.0, 0.0, 0.1132], ["Ga", 0.1667, 0.3333, 0.1132], ["Ga", 0.3333, 0.6667, 0.1132], ["Ga", 0.3333, 0.1667, 0.1132], ["Ga", 0.5, 0.5, 0.1132], ["Ga", 0.6667, 0.8333, 0.1132], ["Ga", 0.5, 0.0, 0.1132], ["Ga", 0.6667, 0.3333, 0.1132], ["Ga", 0.8333, 0.6667, 0.1132], ["Ga", 0.8333, 0.1667, 0.1132], ["N", 0.1667, 0.6667, 0.1272], ["N", 0.3333, 1.0, 0.1272], ["N", 0.1667, 0.1667, 0.1272], ["N", 0.3333, 0.5, 0.1272], ["N", 0.5, 0.8333, 0.1272], ["N", 0.5, 0.3333, 0.1272], ["N", 0.6667, 0.6667, 0.1272], ["N", 0.8333, 1.0, 0.1272], ["N", 0.6667, 0.1667, 0.1272], ["N", 0.8333, 0.5, 0.1272], ["N", 0.0, 0.8333, 0.1272], ["N", 1.0, 0.3333, 0.1272], ["Ga", 0.1667, 0.6667, 0.1698], ["Ga", 0.3333, 1.0, 0.1698], ["Ga", 0.1667, 0.1667, 0.1698], ["Ga", 0.3333, 0.5, 0.1698], ["Ga", 0.5, 0.8333, 0.1698], ["Ga", 0.5, 0.3333, 0.1698], ["Ga", 0.6667, 0.6667, 0.1698], ["Ga", 0.8333, 1.0, 0.1698], ["Ga", 0.6667, 0.1667, 0.1698], ["Ga", 0.8333, 0.5, 0.1698], ["Ga", 0.0, 0.8333, 0.1698], ["Ga", 1.0, 0.3333, 0.1698], ["N", 0.0, 0.5, 0.1838], ["N", 0.1667, 0.8333, 0.1838], ["N", 0.0, 0.0, 0.1838], ["N", 0.1667, 0.3333, 0.1838], ["N", 0.3333, 0.6667, 0.1838], ["N", 0.3333, 0.1667, 0.1838], ["N", 0.5, 0.5, 0.1838], ["N", 0.6667, 0.8333, 0.1838], ["N", 0.5, 0.0, 0.1838], ["N", 0.6667, 0.3333, 0.1838], ["N", 0.8333, 0.6667, 0.1838], ["N", 0.8333, 0.1667, 0.1838], ["Ga", 0.0, 0.5, 0.2265], ["Ga", 0.1667, 0.8333, 0.2265], ["Ga", 0.0, 0.0, 0.2265], ["Ga", 0.1667, 0.3333, 0.2265], ["Ga", 0.3333, 0.6667, 0.2265], ["Ga", 0.3333, 0.1667, 0.2265], ["Ga", 0.5, 0.5, 0.2265], ["Ga", 0.6667, 0.8333, 0.2265], ["Ga", 0.5, 0.0, 0.2265], ["Ga", 0.6667, 0.3333, 0.2265], ["Ga", 0.8333, 0.6667, 0.2265], ["Ga", 0.8333, 0.1667, 0.2265], ["N", 0.1667, 0.6667, 0.2404], ["N", 0.3333, 1.0, 0.2404], ["N", 0.1667, 0.1667, 0.2404], ["N", 0.3333, 0.5, 0.2404], ["N", 0.5, 0.8333, 0.2404], ["N", 0.5, 0.3333, 0.2404], ["N", 0.6667, 0.6667, 0.2404], ["N", 0.8333, 1.0, 0.2404], ["N", 0.6667, 0.1667, 0.2404], ["N", 0.8333, 0.5, 0.2404], ["N", 0.0, 0.8333, 0.2404], ["N", 1.0, 0.3333, 0.2404], ["H", 0.3333, 1.0, 0.2626], ["H", 0.1667, 0.1667, 0.2626], ["H", 0.3333, 0.5, 0.2626], ["H", 0.5, 0.8333, 0.2626], ["H", 0.6667, 0.6667, 0.2626], ["H", 0.6667, 0.1667, 0.2626], ["H", 0.8333, 0.5, 0.2626], ["H", 0.0, 0.8333, 0.2626], ["H", 1.0, 0.3333, 0.2626], ["O", 0.5229, 0.4708, 0.8553], ["Al", 0.232, 0.8884, 0.7146], ["O", 0.7499, 0.4126, 0.8543], ["O", 0.5143, 0.3673, 0.6992], ["O", 0.3711, 0.5921, 0.815], ["O", 0.3412, 0.2013, 0.963], ["Al", 0.1643, 0.6865, 0.7758], ["Al", 0.6795, 0.993, 0.9428], ["Al", 0.3413, 0.009, 0.6666], ["O", 0.5741, 0.671, 0.7026], ["Al", 0.491, 0.1871, 0.7814], ["Al", 0.0579, 0.7861, 0.8921], ["Al", 0.6759, 0.8527, 0.7185], ["O", 0.8398, 0.6967, 0.6526], ["O", 0.4459, 0.1054, 0.8723], ["Al", 0.376, 0.5522, 0.7769], ["Al", 0.5226, 0.4708, 0.8932], ["Al", 0.3555, 0.36, 0.9481], ["O", 0.5028, 0.5108, 0.9626], ["Al", 0.9128, 0.4799, 0.8301], ["Al", 0.3357, 0.3859, 0.8362], ["Al", 0.9459, 0.1146, 0.7556], ["Al", 0.0932, 0.4562, 0.7376], ["O", 0.0083, 0.2752, 0.7378], ["O", 0.1661, 0.5145, 0.7024], ["Tm", 0.6898, 0.114, 0.8104], ["Al", 0.3957, 0.9199, 0.8699], ["O", 0.6699, 0.8229, 0.6483], ["O", 0.8237, 0.8127, 0.8011], ["O", 0.3356, 0.7523, 0.8514], ["O", 0.278, 0.0922, 0.9133], ["O", 0.9865, 0.8879, 0.9078], ["O", 0.8932, 0.3109, 0.8265], ["O", 0.5117, 0.8326, 0.7342], ["Tm", 0.5135, 0.1447, 0.9183], ["O", 0.3549, 0.4001, 0.758], ["O", 0.5606, 0.6544, 0.768], ["Al", 0.2027, 0.5786, 0.8391], ["O", 0.1374, 0.3281, 0.6513], ["Al", 0.8235, 0.2928, 0.9407], ["O", 0.201, 0.9, 0.8707], ["O", 0.5424, 0.0631, 0.7722], ["O", 0.209, 0.3655, 0.963], ["O", 0.0898, 0.5744, 0.8089], ["Al", 0.4505, 0.7849, 0.8208], ["Al", 0.9806, 0.8493, 0.6725], ["O", 0.9024, 0.0879, 0.8395], ["Al", 0.9933, 0.2341, 0.8154], ["Al", 0.2067, 0.0374, 0.9469], ["O", 0.9741, 0.9935, 0.6521], ["Tm", 0.3681, 0.6992, 0.6989], ["O", 0.6362, 0.6453, 0.9096], ["Al", 0.8018, 0.4075, 0.6756], ["O", 0.6003, 0.2509, 0.8117], ["O", 0.2846, 0.6613, 0.9581], ["Al", 0.1908, 0.3267, 0.8885], ["O", 0.0481, 0.8103, 0.7072], ["O", 0.3066, 0.107, 0.7846], ["O", 0.2161, 0.8883, 0.959], ["O", 0.5033, 0.0274, 0.6517], ["O", 0.2617, 0.2362, 0.864], ["Al", 0.9306, 0.6416, 0.7274], ["Al", 0.4383, 0.8903, 0.7612], ["O", 0.674, 0.2339, 0.6947], ["O", 0.0595, 0.7916, 0.7822], ["O", 0.9931, 0.4379, 0.9609], ["O", 0.1244, 0.6963, 0.9142], ["O", 0.1765, 0.2991, 0.8087], ["Al", 0.2773, 0.089, 0.874], ["O", 0.8283, 0.1461, 0.9609], ["O", 0.7059, 0.1326, 0.9147], ["O", 0.6361, 0.819, 0.9614], ["Al", 0.8134, 0.9748, 0.6663], ["Al", 0.9696, 0.0285, 0.9229], ["O", 0.5484, 0.2944, 0.7501], ["Tm", 0.7669, 0.0375, 0.8761], ["O", 0.4075, 0.9003, 0.9088], ["Al", 0.1266, 0.9744, 0.7901], ["O", 0.3614, 0.0721, 0.7053], ["Al", 0.7715, 0.4612, 0.8901], ["O", 0.8736, 0.6507, 0.888], ["Al", 0.6158, 0.4053, 0.8286], ["Al", 0.1322, 0.4682, 0.6658], ["O", 0.3769, 0.1853, 0.6508], ["Al", 0.6958, 0.8215, 0.7792], ["Al", 0.2677, 0.2525, 0.7816], ["O", 0.2917, 0.6216, 0.6533], ["O", 0.8241, 0.8471, 0.692], ["Al", 0.0512, 0.5258, 0.8976], ["O", 0.8784, 0.4123, 0.9096], ["O", 0.8038, 0.5424, 0.81], ["O", 0.6833, 0.3007, 0.9582], ["O", 0.0895, 0.0922, 0.7677], ["O", 0.5233, 0.9924, 0.9587], ["O", 0.6698, 0.3661, 0.6489], ["O", 0.7954, 0.8513, 0.8633], ["Al", 0.1616, 0.4827, 0.9478], ["O", 0.5763, 0.9736, 0.852], ["O", 0.8225, 0.5257, 0.7014], ["Al", 0.2845, 0.7996, 0.9353], ["O", 0.2426, 0.5711, 0.7597], ["O", 0.4368, 0.3572, 0.8083], ["O", 0.6033, 0.3779, 0.9061], ["O", 0.7845, 0.9428, 0.9177], ["O", 0.9649, 0.4573, 0.655], ["O", 0.6989, 0.9864, 0.6939], ["Al", 0.6567, 0.0931, 0.6735], ["Al", 0.5101, 0.3569, 0.6619], ["O", 0.5411, 0.5233, 0.6503], ["O", 0.0461, 0.5522, 0.8609], ["Al", 0.6781, 0.6885, 0.6694], ["O", 0.1597, 0.905, 0.6519], ["O", 0.0248, 0.5743, 0.7467], ["O", 0.7914, 0.9331, 0.7487], ["O", 0.7987, 0.1237, 0.65], ["O", 0.31, 0.8445, 0.6863], ["O", 0.8744, 0.1418, 0.7869], ["O", 0.8034, 0.6426, 0.7515], ["O", 0.3454, 0.8006, 0.7932], ["O", 0.0752, 0.9766, 0.8258], ["O", 0.2675, 0.8329, 0.7463], ["Tm", 0.5739, 0.503, 0.7385], ["Al", 0.5245, 0.2271, 0.7148], ["O", 0.8025, 0.6871, 0.9606], ["Al", 0.8732, 0.6893, 0.7872], ["O", 0.0486, 0.0321, 0.9579], ["Al", 0.8055, 0.7689, 0.8945], ["Al", 0.6474, 0.6706, 0.9482], ["O", 0.0351, 0.1781, 0.9021], ["O", 0.3567, 0.3964, 0.9112], ["Al", 0.9038, 0.9288, 0.8324], ["O", 0.2251, 0.4413, 0.8574], ["O", 0.6122, 0.8822, 0.8021], ["O", 0.151, 0.4562, 0.9107]]}, "structure_after_r2scan": {"lattice_angstrom": [[9.567, 5.524, 0.0], [-9.567, 5.524, 0.0], [0.0, 0.0, 45.876]], "sites_fractional": [["Ga", 0.9905, 0.4935, 0.6131], ["Ga", 0.1605, 0.8373, 0.613], ["Ga", 0.9985, 0.0004, 0.6121], ["Ga", 0.1635, 0.3305, 0.6127], ["Ga", 0.3255, 0.6606, 0.6148], ["Ga", 0.3325, 0.1661, 0.6108], ["Ga", 0.5012, 0.5062, 0.6098], ["Ga", 0.664, 0.8312, 0.6086], ["Ga", 0.5005, 0.0014, 0.6109], ["Ga", 0.6658, 0.336, 0.6089], ["Ga", 0.8319, 0.6693, 0.6118], ["Ga", 0.8319, 0.1646, 0.6109], ["N", 0.1596, 0.6661, 0.6004], ["N", 0.3318, 0.9982, 0.5977], ["N", 0.1657, 0.1653, 0.5981], ["N", 0.331, 0.4997, 0.5979], ["N", 0.4926, 0.8295, 0.5987], ["N", 0.4975, 0.3352, 0.5968], ["N", 0.6676, 0.667, 0.5958], ["N", 0.8325, 0.9998, 0.5966], ["N", 0.6659, 0.168, 0.5972], ["N", 0.8334, 0.5035, 0.5975], ["N", 0.9971, 0.8343, 0.5973], ["N", 0.996, 0.3324, 0.5974], ["Ga", 0.1657, 0.6667, 0.5565], ["Ga", 0.3328, 0.9994, 0.5552], ["Ga", 0.1662, 0.1667, 0.5555], ["Ga", 0.3326, 0.5001, 0.5555], ["Ga", 0.4978, 0.832, 0.5555], ["Ga", 0.4993, 0.3337, 0.5546], ["Ga", 0.6673, 0.6664, 0.5542], ["Ga", 0.8341, 0.0004, 0.5547], ["Ga", 0.667, 0.1667, 0.5547], ["Ga", 0.8346, 0.5015, 0.555], ["Ga", 0.9997, 0.8336, 0.5552], ["Ga", 0.9997, 0.3335, 0.5553], ["N", 0.0, 0.5, 0.541], ["N", 0.1667, 0.8333, 0.541], ["N", 0.0, 0.0, 0.541], ["N", 0.1667, 0.3333, 0.541], ["N", 0.3333, 0.6667, 0.541], ["N", 0.3333, 0.1667, 0.541], ["N", 0.5, 0.5, 0.541], ["N", 0.6667, 0.8333, 0.541], ["N", 0.5, 0.0, 0.541], ["N", 0.6667, 0.3333, 0.541], ["N", 0.8333, 0.6667, 0.541], ["N", 0.8333, 0.1667, 0.541], ["Ga", 0.0, 0.5, 0.4984], ["Ga", 0.1667, 0.8333, 0.4984], ["Ga", 0.0, 0.0, 0.4984], ["Ga", 0.1667, 0.3333, 0.4984], ["Ga", 0.3333, 0.6667, 0.4984], ["Ga", 0.3333, 0.1667, 0.4984], ["Ga", 0.5, 0.5, 0.4984], ["Ga", 0.6667, 0.8333, 0.4984], ["Ga", 0.5, 0.0, 0.4984], ["Ga", 0.6667, 0.3333, 0.4984], ["Ga", 0.8333, 0.6667, 0.4984], ["Ga", 0.8333, 0.1667, 0.4984], ["N", 0.1667, 0.6667, 0.4844], ["N", 0.3333, 1.0, 0.4844], ["N", 0.1667, 0.1667, 0.4844], ["N", 0.3333, 0.5, 0.4844], ["N", 0.5, 0.8333, 0.4844], ["N", 0.5, 0.3333, 0.4844], ["N", 0.6667, 0.6667, 0.4844], ["N", 0.8333, 1.0, 0.4844], ["N", 0.6667, 0.1667, 0.4844], ["N", 0.8333, 0.5, 0.4844], ["N", 0.0, 0.8333, 0.4844], ["N", 1.0, 0.3333, 0.4844], ["Ga", 0.1667, 0.6667, 0.4418], ["Ga", 0.3333, 1.0, 0.4418], ["Ga", 0.1667, 0.1667, 0.4418], ["Ga", 0.3333, 0.5, 0.4418], ["Ga", 0.5, 0.8333, 0.4418], ["Ga", 0.5, 0.3333, 0.4418], ["Ga", 0.6667, 0.6667, 0.4418], ["Ga", 0.8333, 1.0, 0.4418], ["Ga", 0.6667, 0.1667, 0.4418], ["Ga", 0.8333, 0.5, 0.4418], ["Ga", 0.0, 0.8333, 0.4418], ["Ga", 1.0, 0.3333, 0.4418], ["N", 0.0, 0.5, 0.4278], ["N", 0.1667, 0.8333, 0.4278], ["N", 0.0, 0.0, 0.4278], ["N", 0.1667, 0.3333, 0.4278], ["N", 0.3333, 0.6667, 0.4278], ["N", 0.3333, 0.1667, 0.4278], ["N", 0.5, 0.5, 0.4278], ["N", 0.6667, 0.8333, 0.4278], ["N", 0.5, 0.0, 0.4278], ["N", 0.6667, 0.3333, 0.4278], ["N", 0.8333, 0.6667, 0.4278], ["N", 0.8333, 0.1667, 0.4278], ["Ga", 0.0, 0.5, 0.3851], ["Ga", 0.1667, 0.8333, 0.3851], ["Ga", 0.0, 0.0, 0.3851], ["Ga", 0.1667, 0.3333, 0.3851], ["Ga", 0.3333, 0.6667, 0.3851], ["Ga", 0.3333, 0.1667, 0.3851], ["Ga", 0.5, 0.5, 0.3851], ["Ga", 0.6667, 0.8333, 0.3851], ["Ga", 0.5, 0.0, 0.3851], ["Ga", 0.6667, 0.3333, 0.3851], ["Ga", 0.8333, 0.6667, 0.3851], ["Ga", 0.8333, 0.1667, 0.3851], ["N", 0.1667, 0.6667, 0.3712], ["N", 0.3333, 1.0, 0.3712], ["N", 0.1667, 0.1667, 0.3712], ["N", 0.3333, 0.5, 0.3712], ["N", 0.5, 0.8333, 0.3712], ["N", 0.5, 0.3333, 0.3712], ["N", 0.6667, 0.6667, 0.3712], ["N", 0.8333, 1.0, 0.3712], ["N", 0.6667, 0.1667, 0.3712], ["N", 0.8333, 0.5, 0.3712], ["N", 0.0, 0.8333, 0.3712], ["N", 1.0, 0.3333, 0.3712], ["H", 0.3333, 1.0, 0.349], ["H", 0.1667, 0.1667, 0.349], ["H", 0.3333, 0.5, 0.349], ["H", 0.5, 0.8333, 0.349], ["H", 0.6667, 0.6667, 0.349], ["H", 0.6667, 0.1667, 0.349], ["H", 0.8333, 0.5, 0.349], ["H", 0.0, 0.8333, 0.349], ["H", 1.0, 0.3333, 0.349], ["Ga", 0.9966, 0.4924, 0.9995], ["Ga", 0.1728, 0.8367, 0.9996], ["Ga", 0.003, 0.0003, 0.9985], ["Ga", 0.1701, 0.3331, 0.0031], ["Ga", 0.3331, 0.6691, 0.9991], ["Ga", 0.3407, 0.1726, 0.0034], ["Ga", 0.5046, 0.5034, 0.0033], ["Ga", 0.6633, 0.8307, 0.0014], ["Ga", 0.5071, 0.0024, 0.9981], ["Ga", 0.6715, 0.3295, 0.9968], ["Ga", 0.8333, 0.6683, 0.998], ["Ga", 0.8353, 0.164, 0.0008], ["N", 0.1638, 0.6651, 0.0128], ["N", 0.3398, 0.0031, 0.0137], ["N", 0.168, 0.1652, 0.0148], ["N", 0.3361, 0.505, 0.0149], ["N", 0.4967, 0.8322, 0.0142], ["N", 0.5094, 0.3371, 0.0143], ["N", 0.6694, 0.6689, 0.0155], ["N", 0.8361, 0.9963, 0.0134], ["N", 0.67, 0.1659, 0.0145], ["N", 0.8344, 0.5004, 0.0122], ["N", 0.0044, 0.8346, 0.0125], ["N", 0.0018, 0.3299, 0.0151], ["Ga", 0.1659, 0.6662, 0.056], ["Ga", 0.3349, 0.9998, 0.0564], ["Ga", 0.1659, 0.1658, 0.0572], ["Ga", 0.3339, 0.5018, 0.0572], ["Ga", 0.4991, 0.8334, 0.0565], ["Ga", 0.5028, 0.3341, 0.0569], ["Ga", 0.6678, 0.6676, 0.0572], ["Ga", 0.8341, 0.9997, 0.0563], ["Ga", 0.6665, 0.1666, 0.0563], ["Ga", 0.8328, 0.4998, 0.0554], ["Ga", 0.0003, 0.8333, 0.0557], ["Ga", 0.9995, 0.3328, 0.0571], ["N", 0.0, 0.5, 0.0706], ["N", 0.1667, 0.8333, 0.0706], ["N", 0.0, 0.0, 0.0706], ["N", 0.1667, 0.3333, 0.0706], ["N", 0.3333, 0.6667, 0.0706], ["N", 0.3333, 0.1667, 0.0706], ["N", 0.5, 0.5, 0.0706], ["N", 0.6667, 0.8333, 0.0706], ["N", 0.5, 0.0, 0.0706], ["N", 0.6667, 0.3333, 0.0706], ["N", 0.8333, 0.6667, 0.0706], ["N", 0.8333, 0.1667, 0.0706], ["Ga", 0.0, 0.5, 0.1132], ["Ga", 0.1667, 0.8333, 0.1132], ["Ga", 0.0, 0.0, 0.1132], ["Ga", 0.1667, 0.3333, 0.1132], ["Ga", 0.3333, 0.6667, 0.1132], ["Ga", 0.3333, 0.1667, 0.1132], ["Ga", 0.5, 0.5, 0.1132], ["Ga", 0.6667, 0.8333, 0.1132], ["Ga", 0.5, 0.0, 0.1132], ["Ga", 0.6667, 0.3333, 0.1132], ["Ga", 0.8333, 0.6667, 0.1132], ["Ga", 0.8333, 0.1667, 0.1132], ["N", 0.1667, 0.6667, 0.1272], ["N", 0.3333, 1.0, 0.1272], ["N", 0.1667, 0.1667, 0.1272], ["N", 0.3333, 0.5, 0.1272], ["N", 0.5, 0.8333, 0.1272], ["N", 0.5, 0.3333, 0.1272], ["N", 0.6667, 0.6667, 0.1272], ["N", 0.8333, 1.0, 0.1272], ["N", 0.6667, 0.1667, 0.1272], ["N", 0.8333, 0.5, 0.1272], ["N", 0.0, 0.8333, 0.1272], ["N", 1.0, 0.3333, 0.1272], ["Ga", 0.1667, 0.6667, 0.1698], ["Ga", 0.3333, 1.0, 0.1698], ["Ga", 0.1667, 0.1667, 0.1698], ["Ga", 0.3333, 0.5, 0.1698], ["Ga", 0.5, 0.8333, 0.1698], ["Ga", 0.5, 0.3333, 0.1698], ["Ga", 0.6667, 0.6667, 0.1698], ["Ga", 0.8333, 1.0, 0.1698], ["Ga", 0.6667, 0.1667, 0.1698], ["Ga", 0.8333, 0.5, 0.1698], ["Ga", 0.0, 0.8333, 0.1698], ["Ga", 1.0, 0.3333, 0.1698], ["N", 0.0, 0.5, 0.1838], ["N", 0.1667, 0.8333, 0.1838], ["N", 0.0, 0.0, 0.1838], ["N", 0.1667, 0.3333, 0.1838], ["N", 0.3333, 0.6667, 0.1838], ["N", 0.3333, 0.1667, 0.1838], ["N", 0.5, 0.5, 0.1838], ["N", 0.6667, 0.8333, 0.1838], ["N", 0.5, 0.0, 0.1838], ["N", 0.6667, 0.3333, 0.1838], ["N", 0.8333, 0.6667, 0.1838], ["N", 0.8333, 0.1667, 0.1838], ["Ga", 0.0, 0.5, 0.2265], ["Ga", 0.1667, 0.8333, 0.2265], ["Ga", 0.0, 0.0, 0.2265], ["Ga", 0.1667, 0.3333, 0.2265], ["Ga", 0.3333, 0.6667, 0.2265], ["Ga", 0.3333, 0.1667, 0.2265], ["Ga", 0.5, 0.5, 0.2265], ["Ga", 0.6667, 0.8333, 0.2265], ["Ga", 0.5, 0.0, 0.2265], ["Ga", 0.6667, 0.3333, 0.2265], ["Ga", 0.8333, 0.6667, 0.2265], ["Ga", 0.8333, 0.1667, 0.2265], ["N", 0.1667, 0.6667, 0.2404], ["N", 0.3333, 1.0, 0.2404], ["N", 0.1667, 0.1667, 0.2404], ["N", 0.3333, 0.5, 0.2404], ["N", 0.5, 0.8333, 0.2404], ["N", 0.5, 0.3333, 0.2404], ["N", 0.6667, 0.6667, 0.2404], ["N", 0.8333, 1.0, 0.2404], ["N", 0.6667, 0.1667, 0.2404], ["N", 0.8333, 0.5, 0.2404], ["N", 0.0, 0.8333, 0.2404], ["N", 1.0, 0.3333, 0.2404], ["H", 0.3333, 1.0, 0.2626], ["H", 0.1667, 0.1667, 0.2626], ["H", 0.3333, 0.5, 0.2626], ["H", 0.5, 0.8333, 0.2626], ["H", 0.6667, 0.6667, 0.2626], ["H", 0.6667, 0.1667, 0.2626], ["H", 0.8333, 0.5, 0.2626], ["H", 0.0, 0.8333, 0.2626], ["H", 1.0, 0.3333, 0.2626], ["O", 0.5225, 0.4613, 0.8551], ["Al", 0.23, 0.8828, 0.7151], ["O", 0.7481, 0.4002, 0.8535], ["O", 0.5127, 0.3604, 0.6989], ["O", 0.3676, 0.5911, 0.8147], ["O", 0.3396, 0.1964, 0.9627], ["Al", 0.1631, 0.6829, 0.7761], ["Al", 0.6794, 0.9894, 0.9426], ["Al", 0.3378, 0.0012, 0.6669], ["O", 0.5706, 0.6633, 0.7025], ["Al", 0.488, 0.1809, 0.7809], ["Al", 0.0531, 0.7761, 0.8914], ["Al", 0.6732, 0.8446, 0.7186], ["O", 0.8367, 0.6906, 0.6521], ["O", 0.4416, 0.0928, 0.8721], ["Al", 0.3747, 0.5472, 0.7771], ["Al", 0.5227, 0.463, 0.8928], ["Al", 0.3554, 0.3558, 0.9479], ["O", 0.5029, 0.5071, 0.9623], ["Al", 0.9118, 0.4711, 0.8291], ["Al", 0.333, 0.3726, 0.8363], ["Al", 0.9455, 0.105, 0.7558], ["Al", 0.0906, 0.4497, 0.7385], ["O", 0.004, 0.2683, 0.7394], ["O", 0.1598, 0.5033, 0.7028], ["Tm", 0.688, 0.1083, 0.8082], ["Al", 0.3835, 0.9049, 0.8696], ["O", 0.6679, 0.816, 0.6482], ["O", 0.8172, 0.8036, 0.8012], ["O", 0.3255, 0.7391, 0.852], ["O", 0.276, 0.0812, 0.9132], ["O", 0.9802, 0.8777, 0.9066], ["O", 0.891, 0.3026, 0.8238], ["O", 0.5117, 0.8269, 0.7345], ["Tm", 0.5101, 0.137, 0.9174], ["O", 0.3512, 0.3945, 0.7579], ["O", 0.5585, 0.6472, 0.7679], ["Al", 0.2022, 0.5683, 0.838], ["O", 0.1365, 0.3234, 0.6511], ["Al", 0.8218, 0.2882, 0.9404], ["O", 0.1956, 0.8899, 0.8701], ["O", 0.5414, 0.0598, 0.7704], ["O", 0.2096, 0.3616, 0.963], ["O", 0.0882, 0.5676, 0.8084], ["Al", 0.4486, 0.7865, 0.8218], ["Al", 0.977, 0.841, 0.6728], ["O", 0.8969, 0.0802, 0.8413], ["Al", 0.9909, 0.2221, 0.8159], ["Al", 0.206, 0.0311, 0.9468], ["O", 0.9705, 0.9855, 0.652], ["Tm", 0.3614, 0.6912, 0.7008], ["O", 0.6346, 0.6382, 0.9092], ["Al", 0.7988, 0.4019, 0.6757], ["O", 0.5988, 0.2447, 0.8108], ["O", 0.283, 0.6556, 0.958], ["Al", 0.1924, 0.3196, 0.8885], ["O", 0.0458, 0.8039, 0.7073], ["O", 0.3049, 0.1, 0.7847], ["O", 0.2156, 0.8817, 0.9589], ["O", 0.501, 0.0215, 0.6517], ["O", 0.261, 0.2263, 0.864], ["Al", 0.9281, 0.6345, 0.7276], ["Al", 0.4389, 0.883, 0.7622], ["O", 0.6711, 0.2279, 0.6945], ["O", 0.0569, 0.7859, 0.7818], ["O", 0.993, 0.4341, 0.9607], ["O", 0.1205, 0.6877, 0.9136], ["O", 0.1737, 0.2889, 0.8089], ["Al", 0.2736, 0.0785, 0.8738], ["O", 0.827, 0.1432, 0.9608], ["O", 0.7023, 0.125, 0.9142], ["O", 0.6354, 0.8148, 0.9613], ["Al", 0.8105, 0.9671, 0.6665], ["Al", 0.9669, 0.0191, 0.9224], ["O", 0.5446, 0.2892, 0.7498], ["Tm", 0.7496, 0.0171, 0.8754], ["O", 0.4042, 0.8904, 0.9086], ["Al", 0.1249, 0.9683, 0.7899], ["O", 0.3578, 0.0663, 0.7052], ["Al", 0.7703, 0.4507, 0.8891], ["O", 0.8704, 0.6402, 0.8868], ["Al", 0.6154, 0.3985, 0.828], ["Al", 0.1288, 0.4615, 0.6662], ["O", 0.3752, 0.1792, 0.6505], ["Al", 0.6923, 0.8147, 0.7788], ["Al", 0.2658, 0.2459, 0.7813], ["O", 0.2864, 0.6162, 0.6536], ["O", 0.8204, 0.8384, 0.6918], ["Al", 0.0508, 0.5171, 0.8968], ["O", 0.878, 0.4048, 0.9093], ["O", 0.8026, 0.5358, 0.8099], ["O", 0.6836, 0.2979, 0.9582], ["O", 0.0907, 0.0849, 0.7668], ["O", 0.5248, 0.9904, 0.9587], ["O", 0.668, 0.362, 0.6488], ["O", 0.7857, 0.8386, 0.8625], ["Al", 0.1606, 0.4769, 0.9474], ["O", 0.5613, 0.9527, 0.8494], ["O", 0.8217, 0.5227, 0.7009], ["Al", 0.2796, 0.7905, 0.9348], ["O", 0.2446, 0.5695, 0.7591], ["O", 0.4354, 0.3512, 0.808], ["O", 0.6032, 0.3698, 0.9055], ["O", 0.7823, 0.9381, 0.9177], ["O", 0.9611, 0.4499, 0.6547], ["O", 0.6958, 0.9783, 0.6938], ["Al", 0.6542, 0.0858, 0.6738], ["Al", 0.5074, 0.3505, 0.6619], ["O", 0.5379, 0.5167, 0.65], ["O", 0.0421, 0.5375, 0.8602], ["Al", 0.6745, 0.6809, 0.6695], ["O", 0.1571, 0.8982, 0.6516], ["O", 0.0229, 0.5682, 0.7468], ["O", 0.791, 0.9239, 0.7482], ["O", 0.795, 0.1158, 0.6499], ["O", 0.3064, 0.8383, 0.6865], ["O", 0.8735, 0.1189, 0.7882], ["O", 0.8009, 0.6347, 0.7516], ["O", 0.3407, 0.8015, 0.7943], ["O", 0.069, 0.9696, 0.8254], ["O", 0.2686, 0.8239, 0.7459], ["Tm", 0.5708, 0.4965, 0.7385], ["Al", 0.5209, 0.2199, 0.7149], ["O", 0.8018, 0.6833, 0.9601], ["Al", 0.8704, 0.6829, 0.7873], ["O", 0.0457, 0.0211, 0.9577], ["Al", 0.8018, 0.7566, 0.8931], ["Al", 0.6472, 0.667, 0.9476], ["O", 0.0444, 0.1741, 0.904], ["O", 0.3579, 0.3898, 0.9109], ["Al", 0.8981, 0.9212, 0.832], ["O", 0.2258, 0.4319, 0.8572], ["O", 0.603, 0.8761, 0.7995], ["O", 0.1527, 0.4512, 0.9105]]}, "definitions": "The barrier for holes is the channel's valence edge less the insulator's, and that for electrons is the insulator's conduction edge less the channel's. By our own rule, the glass's valence edge passes over one filled level for every 20 anions, which in oxides usually puts it 0.2 to 0.7 eV under the highest, and with nitrogen can put it further. Its conduction edge passes over up to as many empty levels that are spread over fewer than ten atoms.", "run_times": ["r²SCAN and HSE06 on the channel's crystal in our DFT code (4 atoms): 11 s on 16 vCPUs (Intel Xeon).", "melt, quench and vibrations of the glass with PET-MAD, 6 runs (120 atoms): 2,430 to 3,063 s each on 4 vCPUs (AMD EPYC).", "r²SCAN relaxation of the glass in our DFT code, 6 runs (120 atoms): 122 to 1,299 s each on 16 vCPUs (AMD EPYC, Intel Xeon).", "levels of the glass in our DFT code, once with HSE06 and twice with dielectric-dependent PBE0, 6 runs (120 atoms): 154 to 300 s each on 16 vCPUs (AMD EPYC, Intel Xeon).", "melt and quench of the insulator on the channel with PET-MAD, 10 runs (302 atoms): 809 to 3,175 s each on 16 vCPUs (AMD EPYC, Intel Xeon).", "r²SCAN relaxation of the stack in our DFT code, 10 runs (392 atoms): 352 to 1,225 s each on 16 vCPUs (AMD EPYC, Intel Xeon)."]}